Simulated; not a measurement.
{"formula": "Cs2HgF4", "space_group": "I4/mmm", "property": "relaxed structure and formation energy", "method": {"name": "r²SCAN", "program": "dft", "known_error": "On oxides and halides in our tests, it missed measured formation enthalpies by 0.07 eV per atom and volumes by 1% on average. Its competing phases and elements may have used any of our builds. Put on one zero, their energies agreed within 0.13 meV per atom in nine of ten, but about one magnetic run in fifty ended in another state."}, "notes": ["A learned potential took the relaxation's first steps, and DFT finished it. No distortion of lower symmetry was looked for, except any that an order of spins or orbitals brings, so the crystal may be unstable against one.", "The values with spin–orbit coupling rest on a further run, with no atom moved. All the others leave it out.", "The hull is built from a list of measured and predicted phases of these elements, in the same method. Most of those were relaxed by a learned potential and then loosely by DFT, which in a few left the potential's cell as it was.", "A label such as F1 counts that element's sites, in the structure's order.", "The formation energy is relative to bcc Cs, solid Hg and F₂ molecules.", "Our list of phases has no other structure of this formula, so none was compared.", "The gap of a halide in r²SCAN is typically 25 to 35% too narrow, by our tests.", "With spin–orbit coupling a gap in r²SCAN is usually too narrow, so it needn't be nearer the real one than the gap without."], "values": {"formation_energy_eV_per_atom": -2.41, "energy_above_hull_meV_per_atom": 0, "cohesive_energy_eV_per_atom": 3.17, "band_gap_eV": 2.59, "gap_is_direct": false, "least_direct_gap_eV": 3.99, "density_g_per_cm3": 5.75, "volume_Å3_per_atom": 22.37, "magnetic_order": "none", "formation_energy_with_spin_orbit_eV_per_atom": -2.402, "band_gap_with_spin_orbit_eV": 2.48, "least_direct_gap_with_spin_orbit_eV": 3.87, "dimensions_of_bonding": 3, "is_polar": false, "nearest_neighbours_Å": {"Hg–F": 2.24, "Cs–F": 2.94}, "neighbours": {"Cs": "9 F (1 at 2.94, 4 at 3.12 and 4 at 3.29 Å)", "Hg": "6 F (2 at 2.24 and 4 at 2.32 Å) [HgF₆ octahedron]", "F1": "2 Hg at 2.32 Å (180° apart) and 4 Cs at 3.12 Å", "F2": "1 Hg at 2.24 Å and 5 Cs (1 at 2.94 and 4 at 3.29 Å)"}, "shortest_distances_of_other_pairs_Å": {"Cs–Hg": 3.89}, "lowest_mixture_of_other_formulas": [{"formula": "Cs3Hg2F7", "space_group": "I4/mmm", "share_of_atoms": 0.686, "formation_energy_eV_per_atom": -2.324, "structure_is_from": "OQMD"}, {"formula": "Cs4HgF6", "space_group": "R-3c", "share_of_atoms": 0.314, "formation_energy_eV_per_atom": -2.572, "structure_is_from": "Alexandria"}], "energy_above_that_mixture_meV_per_atom": -8}, "structure": {"cell": {"a": 4.646, "c": 14.506}, "sites": [["Cs", "4e", 0, 0, 0.3569], ["Hg", "2a", 0, 0, 0], ["F", "4c", 0, 0.5, 0], ["F", "4e", 0, 0, 0.1545]], "relaxed_in": "r²SCAN", "before_relaxation": {"source": "a calculated one from the Materials Project", "space_group": "I4/mmm", "cell": {"a": 4.652, "c": 14.497}, "sites": [["Cs", "4e", 0, 0, 0.3566], ["Hg", "2a", 0, 0, 0], ["F", "4c", 0, 0.5, 0], ["F", "4e", 0, 0, 0.1554]]}}, "notes_on_the_results": {"notes": ["Through its 6 F, Hg shares corners with 4 Hg (Hg–F–Hg 180°). That count leaves out Cs.", "The relaxed crystal is itself among the listed phases, one from the Materials Project, and the Materials Project or the COD lists a sample in its space group.", "No moments survive from a start with parallel spins.", "The band gap is indirect, from the zone-boundary point k = (0.5, 0.5, 0) to Γ. The least direct gap lies at a point near k = (0.2, 0, 0). Here k is in the reciprocal axes of the conventional cell."]}, "run_times": {"relaxation_and_ground_state": ["r²SCAN single point, 3 runs (7 atoms): from 5 s (75 k-points, spin-polarised) to 8 s (243 k-points) on 4 vCPUs, summing to 18 s.", "r²SCAN relaxation (7 atoms, 75 k-points, 5 steps): 9 s on 4 vCPUs (AMD EPYC).", "r²SCAN single point with band energies, 2 runs (7 atoms, 75 k-points): 5 s (bands at 14 k-points) and 6 s (bands at 55 k-points) on 4 vCPUs (AMD EPYC).", "r²SCAN+SOC single point with band energies (7 atoms, 36 k-points, bands at 10 k-points): 10 s on 4 vCPUs (Intel Xeon).", "r²SCAN+SOC single point with band energies (7 atoms, 36 k-points, with a search for the band edges over many further k-points): 7 s on 16 vCPUs (AMD EPYC).", "Together these used 5.1 vCPU-minutes."]}}